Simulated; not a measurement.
{"formula": "Ti3SBr4Cl3", "space_group": "P3", "property": "magnetic ground state among collinear orders", "method": {"name": "r²SCAN+U+rVV10 (U = 1.4 eV on Ti)", "program": "dft", "known_error": "On oxides and halides with a U in our tests, it told rightly whether a magnet has a net moment or is an antiferromagnet in 158 of 184, missed measured ordered moments by 0.3 μB on average, and gave an order to 10 of 11 that really have none. Its competing phases and elements may have used any of our builds. Put on one zero, their energies agreed within 0.13 meV per atom in nine of ten, but about one magnetic run in fifty ended in another state."}, "notes": ["The moments are spins alone, and a site's is that within a sphere whose radius is about 0.4 of its atom's shortest bond.", "In our tests on five chlorides and bromides, the gap in r²SCAN with a U was up to 1.5 eV too narrow.", "A U can give moments to a compound with one d electron that really has none, as it does the metal SrVO₃, and VO₂, whose ions really pair.", "With a U, an order of the d orbitals can distort a crystal far more than it really does."], "caution": "Some of these results are doubtful; see the notes after them.", "values": {"magnetic_order": "ferromagnetic", "kind_of_order_is_decided_in_this_method": false, "net_moment_μB_per_formula_unit": 3.0, "magnetisation_T": 0.13, "site_moments_μB": {"Ti": 0.82}, "list_of_orders": [{"order": "parallel spins", "energy_meV_per_magnetic_atom": 0}, {"order": "spins opposed in none of the Ti–Ti pairs at 3.38 Å, none at 3.89 Å, all at 6.03 Å and none at 6.31 Å", "energy_meV_per_magnetic_atom": 0.6}, {"order": "spins opposed in 2/3 of the Ti–Ti pairs at 3.38 Å, 2/3 at 3.89 Å, all at 6.03 Å and 1/3 at 6.31 Å", "energy_meV_per_magnetic_atom": 0.9}, {"order": "spins opposed in 2/3 of the Ti–Ti pairs at 3.38 Å, 2/3 at 3.89 Å, none at 6.03 Å and 1/3 at 6.31 Å", "energy_meV_per_magnetic_atom": 0.9}]}, "structure": {"cell": {"a": 7.266, "c": 6.036}, "sites": [["Ti", "3d", 0.1543, 0.3087, 0], ["S", "1a", 0, 0, 0.2374], ["Br", "1b", "1/3", "2/3", 0.7466], ["Br", "3d", 0.0005, 0.4968, 0.2341], ["Cl", "3d", 0.3171, 0.1662, 0.7631]], "relaxed_in": "r²SCAN+U+rVV10 (U = 1.4 eV on Ti)", "starting_structure": "a calculated one, made by putting other elements into a structure from the Materials Project or the Crystallography Open Database and relaxing it with the learned potential PET-OMat"}, "ground_state": {"method": "r²SCAN+U+rVV10", "program": "dft", "energy_above_hull_meV_per_atom": 16}, "notes_on_the_results": {"notes": ["Opposed spins lay about as low or lower in the rougher runs, and that order may not have been relaxed in the structure by which parallel spins then gained, so the kind of order isn't decided.", "By their coarse meshes of k-points, the list's energies can be several meV off.", "The crystal's relaxation began in space group P3m1 with 11 atoms in the primitive cell, and didn't keep that symmetry.", "This is the lowest state found from 15 collinear starts. The list's distances and energies, per Ti, are from rougher runs with fewer k-points, on the structure to which parallel spins first relaxed. With the two compared states relaxed and with the full k-points, the best other state (spins opposed in 2/3 of the pairs at 3.38 Å, 2/3 at 3.89 Å, all at 6.03 Å and 1/3 at 6.31 Å) lies 7.5 meV per Ti higher. The list leaves out further states, from +1.5 up.", "Parallel spins gain 18.7 meV per Ti by a distortion that changes the crystal's symmetry, to which an opposed order led.", "Another order, which lay 0.6 meV per Ti above parallel spins in the rougher runs, has no final run on this state's structure. So their lead may be smaller.", "The electrons with a U may settle in several states, and this is the lowest that a search found in this cell. The orbitals with a U have less symmetry than the starting structure, and the atoms were free to follow."]}}